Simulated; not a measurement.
{"formula": "AgIn2Ga2", "space_group": "P4/mbm", "property": "relaxed structure and formation energy", "method": {"name": "r²SCAN", "program": "dft", "known_error": "On alloys and other crystals with few anions or none in our tests, it missed measured formation enthalpies by 0.05 eV per atom and volumes by 1.5% on average. Its competing phases and elements may have used any of our builds. Put on one zero, their energies agreed within 0.13 meV per atom in nine of ten, but about one magnetic run in fifty ended in another state."}, "notes": ["A learned potential took the relaxation's first steps, and DFT finished it. No distortion of lower symmetry was looked for, except any that an order of spins or orbitals brings, so the crystal may be unstable against one.", "The hull is built from a list of measured and predicted phases of these elements, in the same method. Most of those were relaxed by a learned potential and then loosely by DFT, which in a few left the potential's cell as it was.", "In our tests the cohesive energies of 22 transition metals missed by 0.4 eV per atom on average, and a compound carries its elements' errors in proportion.", "The states at the Fermi level are averaged over about 0.1 eV.", "The formation energy is relative to fcc Ag, tetragonal In and α-Ga.", "Our list of phases has no other structure of this formula, so none was compared."], "values": {"formation_energy_eV_per_atom": 0.084, "energy_above_hull_meV_per_atom": 123, "cohesive_energy_eV_per_atom": 2.59, "band_gap_eV": 0.0, "states_at_fermi_level_per_eV_per_atom": 0.39, "unenhanced_sommerfeld_coefficient_mJ_per_K2_per_mol_of_atoms": 0.93, "density_g_per_cm3": 7.41, "volume_Å3_per_atom": 21.37, "magnetic_order": "none", "dimensions_of_bonding": 3, "is_polar": false, "nearest_neighbours_Å": {"Ga–Ga": 2.62, "Ag–Ga": 2.71, "In–Ga": 2.89}, "neighbours": {"Ag": "4 Ga at 2.71 Å and 8 In at 3.38 Å [cuboctahedron]", "In": "6 Ga (2 at 2.89 and 4 at 3.10 Å), 4 Ag at 3.38 Å and 5 In (1 at 3.47 and 4 at 3.62 Å)", "Ga": "1 Ga at 2.62 Å, 2 Ag at 2.71 Å and 6 In (2 at 2.89 and 4 at 3.10 Å)"}, "lowest_mixture_of_other_formulas": [{"formula": "AgIn2", "space_group": "Fm-3m", "share_of_atoms": 0.6, "formation_energy_eV_per_atom": -0.066, "structure_is_by_analogy": true}, {"formula": "Ga", "share_of_atoms": 0.4}], "energy_above_that_mixture_meV_per_atom": 123}, "structure": {"cell": {"a": 6.947, "c": 4.428}, "sites": [["Ag", "2a", 0, 0, 0], ["In", "4h", 0.1768, 0.6768, 0.5], ["Ga", "4g", 0.3666, 0.8666, 0]], "relaxed_in": "r²SCAN", "before_relaxation": {"source": "a calculated one from the Alexandria database", "space_group": "P4/mbm", "cell": {"a": 6.897, "c": 4.709}, "sites": [["Ag", "2a", 0, 0, 0], ["In", "4h", 0.1754, 0.6754, 0.5], ["Ga", "4g", 0.3646, 0.8646, 0]]}}, "notes_on_the_results": {"notes": ["The AgIn₂ in the mixture lies 19 meV per atom below a measured form, which is in space group I4/mcm (COD 1509415).", "No lower state came from starting with parallel or opposed spins."]}, "run_times": {"relaxation_and_ground_state": ["The learned potential PET-MAD, first guess at the structure, which DFT may not use (10 atoms): 5 s on 4 vCPUs (AMD EPYC).", "r²SCAN single point, 9 runs: from 9 s (10 atoms, 144 k-points, light settings) to 64 s (20 atoms, 72 k-points, spin-polarised, light settings) on 4 vCPUs (Intel Xeon), summing to 4.3 min.", "r²SCAN single point (20 atoms, 72 k-points, spin-polarised, light settings): 15 s on 16 vCPUs (AMD EPYC).", "r²SCAN relaxation, 2 runs (10 atoms): 12 s (180 k-points, 8 steps) and 21 s (400 k-points, 11 steps) on 16 vCPUs (Intel Xeon).", "r²SCAN single point with band energies (10 atoms, 192 k-points, bands at 128 k-points): 17 s on 16 vCPUs (Intel Xeon).", "Together these used 35 vCPU-minutes."]}}